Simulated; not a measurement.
{"formula": "HfMnRh4Zn2", "space_group": "P4/mmm", "property": "Bader charges", "method": {"name": "r²SCAN, with Bader's analysis of the density", "program": "our DFT code", "known_error": "In our tests on over 100 crystals, our DFT code's and VASP's mean charges of an element differed by 0.01 e in the median, and by about 0.3 e at most, in perchlorates, where our DFT code's match a calculation with all the electrons."}, "notes": ["Sites are numbered by element in the order of the structure's list, and are given only where an element's atoms differ by 0.05 e or more.", "A Bader charge is not an oxidation state: in a salt it's usually smaller, and in an alloy it also counts how the atoms share the space.", "Our own script averages the atoms' charges, and gives any maximum of the density on a bond between two like atoms of a non-metal or metalloid to those atoms.", "Electrons between the atoms, as in an electride, count as an atom's unless the density has a maximum there.", "The values leave out spin–orbit coupling.", "The remaining notes are on the crystal's structure and ground state.", "r²SCAN can give a metal moments that are too large, or that the real one lacks, and can choose the wrong order."], "structure": {"cell": {"a": 4.327, "c": 6.121}, "sites": [["Hf", "1a", 0, 0, 0], ["Mn", "1d", 0.5, 0.5, 0.5], ["Rh", "4i", 0, 0.5, 0.2585], ["Zn", "1b", 0, 0, 0.5], ["Zn", "1c", 0.5, 0.5, 0]], "relaxed_in": "r²SCAN", "starting_structure": "a calculated one from the Open Quantum Materials Database"}, "values": {"mean_charges_e": {"Hf": 1.74, "Mn": 0.86, "Rh": -0.81, "Zn": 0.33}, "charges_of_unlike_sites_e": {"Zn1": 0.36, "Zn2": 0.31}, "mean_basin_volumes_Å3": {"Hf": 11.9, "Mn": 10.4, "Rh": 17.5, "Zn": 11.3}}, "ground_state": {"method": "r²SCAN", "program": "our DFT code", "energy_above_hull_meV_per_atom": 0, "magnetic_order": "antiferromagnetic"}, "run_times": {"this_property": ["Our DFT code, r²SCAN single point with Bader charges (16 atoms, 384 k-points, spin-polarised): 38 s on 16 vCPUs (AMD EPYC)."]}}